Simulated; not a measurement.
{"formula": "UCoGa", "space_group": "P-62m", "property": "phonon-limited electrical resistivity", "method": {"name": "An attempt at harmonic phonons and their coupling to each spin's electrons by linear response in PBEsol, without spin–orbit coupling, and then at the Boltzmann equation with the spins held as they came out, whose result our own script scales to the converged plasma energies", "program": "dft"}, "notes": ["Magnons and disorder of the spins are left out. They add to the resistivity and mix the two spins' currents, the more so the nearer the ordering temperature is, which isn't calculated here. PBEsol treats the f electrons of U as ordinary band electrons, which is wrong where they are nearly localised. Spin–orbit coupling, which mixes the spins, is left out too, and may matter with U.", "These numbers are for spins that are held in order, which can itself make directions differ. If the real crystal orders only below 300 K, or not at all, then at 300 K its current isn't polarised, and any disordered moments may scatter more than the phonons do.", "It's in PBEsol since we don't run r²SCAN's linear response on magnets.", "The remaining notes are on the crystal's structure and ground state.", "A partly filled 5f shell has several states in r²SCAN, and a calculation can end in one that is up to 0.1 eV per atom above the lowest, with another gap and another ranking of the magnetic orders. In our tests, r²SCAN's volumes for metals with moments on uranium ran from 4% too small to 7% too large.", "DFT can miss strong correlation in the 5f bands of uranium, so the real states at the Fermi level may be quite different.", "r²SCAN can give a metal moments that are too large, or that the real one lacks, and can choose the wrong order."], "caution": "Some of these results are doubtful; see the notes after them.", "structure": {"cell": {"a": 6.631, "c": 3.931}, "sites": [["U", "3f", 0.4272, 0, 0], ["Co", "1a", 0, 0, 0], ["Co", "2d", "1/3", "2/3", 0.5], ["Ga", "3g", 0.7652, 0, 0.5]], "relaxed_in": "r²SCAN", "starting_structure": "a calculated one from the Materials Project"}, "values": {"resistivity_300K_microohm_cm": null}, "measured": ["The measured Curie temperature of its U atoms is 48 K, from magnetisation and resistivity, on a single crystal (Míšek et al., arXiv:1611.03276, 2016)."], "ground_state": {"method": "r²SCAN", "program": "dft", "energy_above_hull_meV_per_atom": 0, "magnetic_order": "ferrimagnetic"}, "notes_on_the_results": {"notes": ["No value is given. PBEsol loses or turns 48% of its moments, so the response would be of another state than the ground state's. Either state may be the real one.", "The run's numbers follow all the same. They may be far off.", "The DFT code relaxed the crystal again in PBEsol, starting from the ground state's magnetic order, where its volume is 5.4% smaller and its cell's proportions change by 4%. The moments within its atoms' spheres are 51% below the ground state's, and its net moment is 1.00 μB per formula unit, against the ground state's 1.60. Linear response gave its harmonic phonons and their coupling to each spin's electrons, on a mesh that stands for a supercell 12 Å wide.", "With the spins held as they came out, the Boltzmann equation gives a perfect crystal 121 μΩ cm from phonons at 300 K, as the inverse of its mean conductivity. It is 147 in the plane of a and b, and 89.4 along c. The mean free path, weighted by the current, is 3.14 nm.", "Carriers, in PBEsol: those of the majority spin have a plasma energy of 1.14 eV and 0.91 states per eV per atom, with λ = 0.54 and λ_tr = 0.61. Those of the minority have a plasma energy of 1.57 eV and 0.26 states per eV per atom, with λ = 0.30 and λ_tr = 0.33. λ_tr counts each collision by how much it turns the current.", "By Ziman's formula, each spin's conductivity goes as its plasma energy squared over λ_tr. If only phonons scatter, and no collision flips a spin, the current's spin polarisation is then −56% in the mean over directions, and runs from −61% to −49% with the direction.", "By Drude's formula, the resistivity is scaled from the plasma energies on the Fermi surface's mesh to the converged ones. On half as many points along each axis of that mesh, it differs by up to 18%. For a spin that carries much of the current, the density of states on the mesh for the Fermi surface is 3% above the converged one, so λ is probably about as much too high. The phonons' own mesh wasn't refined. At q = (0, 0, 0.5) and q = (0.5, 0, 0.5) in the reciprocal axes of the cell that is given, where a distortion would double the primitive cell, the phonons are merely interpolated, so an instability there could be missed.", "The remaining notes are on the crystal's structure and ground state.", "The ground state's moments on uranium are the spins alone, without the orbital moments that spin–orbit coupling brings. The real moments on uranium, and their order, may be quite different, and in many such metals they vanish."], "on_the_method": {"known_error": "It leaves out magnons and disorder of the spins, and in our tests it gave 0.24 to 0.79 times the measured resistivities of seven magnets that are ordered at 300 K, and Fe's current a polarisation of 21%, against 77% measured in a film (arXiv:2412.20531), but no crystal in those tests has f electrons among its bands. Those runs had passed the checks that this one failed."}}, "run_times": {"this_property": ["PBEsol single point, 2 runs (9 atoms, spin-polarised): 12 s (96 k-points) and 48 s (832 k-points) on 4 vCPUs (AMD EPYC).", "PBEsol relaxation (9 atoms, 360 k-points, spin-polarised, 9 steps): 1.9 min on 16 vCPUs (AMD EPYC).", "PBEsol DFPT electron–phonon coupling with its ground state and Boltzmann resistivity (9 atoms, 324 k-points, 12-point q-mesh, 6,144-point fine k- and q-mesh, spin-polarised): 39 min on 60 vCPUs (Intel Xeon).", "Together these used 40 vCPU-hours."]}}